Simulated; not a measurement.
{"formula": "LaZn10Al2", "space_group": "Fmmm", "property": "plasma frequency and Fermi velocity", "method": {"name": "r²SCAN", "program": "The DFT code and BoltzTraP2 26.3.1", "known_error": "In our tests on 28 metals, its plasma frequencies missed the measured ones by 13% in the median and were mostly too high, most of all in the magnets Fe and FeSn, at 1.7 and 2.6 times the measured."}, "notes": ["BoltzTraP2 interpolated the bands from 1323 irreducible k-points. The sums over the Fermi surface are at 300 K, without spin–orbit coupling. The plasma frequency is Drude's, unscreened. All electrons are taken to have one mean free path λ, which isn't calculated. Correlations that make electrons heavier are left out."], "structure": {"cell": {"a": 5.299, "b": 12.559, "c": 12.57}, "sites": [["La", "4a", 0, 0, 0], ["Zn", "8d", 0.25, 0, 0.25], ["Zn", "16m", 0, 0.1107, 0.3859], ["Zn", "16m", 0, 0.1782, 0.1792], ["Al", "8e", 0.25, 0.25, 0]], "relaxed_in": "r²SCAN", "starting_structure": "a calculated one from the Alexandria database"}, "values": {"plasma_frequency_eV": 4.97, "rms_fermi_velocity_1e5_m_per_s": 7.86, "resistivity_times_mean_free_path_1e-16_ohm_m2": 17.1, "lowest_plasma_frequency_eV": 4.48, "highest_plasma_frequency_eV": 5.78, "resistivity_times_mean_free_path_along_best_axis_1e-16_ohm_m2": 14.0, "resistivity_times_mean_free_path_along_worst_axis_1e-16_ohm_m2": 19.8}, "ground_state": {"method": "r²SCAN", "program": "dft", "energy_above_hull_meV_per_atom": 46, "magnetic_order": "none"}, "notes_on_the_results": {"notes": ["The plasma frequency is 5.78 eV along a, 4.54 along b and 4.48 along c, with a root mean square of 4.97. On their own k-mesh, these sums have 0.25 states per eV and atom at the Fermi level.", "The resistivity times λ is 14.0 × 10⁻¹⁶ Ω m² along a, 18.6 along b and 19.8 along c, with a harmonic mean of 17.1."]}, "run_times": {"this_property": ["r²SCAN single point with band energies, 7 runs (13 atoms, 256 k-points): from 10 s (bands at 71 k-points) to 34 s (bands at 1,323 k-points) on 16 vCPUs (AMD EPYC), summing to 2.4 min.", "BoltzTraP2, band interpolation and Boltzmann transport, 4 runs (13 atoms, 6 bands): from 7 s (71 irreducible k-points) to 14 s (1,323 irreducible k-points) on 4 vCPUs (AMD EPYC), summing to 36 s.", "Together these used 41 vCPU-minutes."]}}